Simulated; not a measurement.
{"formula": "ZrFeP", "space_group": "P4/nmm", "property": "optical response and colour of a metal", "method": {"name": "r²SCAN", "program": "dft", "known_error": "In our tests on 21 metals, its reflectance near 633 nm missed the measured one by 4 percentage points in the median, but by 19 to 28 in copper, TiN and AuAl₂, and in an earlier test by 38 in VN."}, "notes": ["The spectrum is that of independent particles, without local fields or spin–orbit coupling. The free electrons' damping isn't calculated, but taken as 0.1 eV. The transitions between bands are smeared by 0.1 eV, and their lifetimes, which would smooth peaks and dips, are left out.", "A reflectance is a flat surface's at normal incidence, and the colour is that of its mirror reflection in daylight. They and ε are means over polarisations. The film is free-standing and has that mean ε, and the sunlight is AM1.5G. The sphere is far smaller than the wavelength, and a value for a range is a mean over photon energy.", "These are the figures of the magnetic order that is given, and can change much with that order. The plasma energy and colour can be far off if the moments are false.", "The lowest plasmon is taken as the first energy at which ε₁ rises through zero with an ε₂ under 2, or under 5 if that zero is sharp. The strongest peak of energy loss can lie far higher. Over 8 eV ε₁ often grazes zero, so the plasmon can be many eV wide, and another zero could have counted. Its energy hasn't been tested against measurement.", "The remaining notes are on the crystal's structure and ground state.", "r²SCAN puts the magnetic metals Cr, Fe and Co too low in energy beside many of their compounds, so one that has been made can seem unstable, most of all where that element is among its competing phases.", "In square sheets of Fe in tetrahedra, r²SCAN gives moments that are too large, and often a gap. Real crystals with such sheets are mostly metals, with smaller moments or, as in FeSe and LiFeAs, no magnetic order.", "r²SCAN can give a metal moments that are too large, or that the real one lacks, and can choose the wrong order."], "structure": {"origin_choice": 2, "cell": {"a": 3.622, "c": 6.759}, "sites": [["Zr", "2c", 0.25, 0.25, 0.3532], ["Fe", "2a", 0.75, 0.25, 0], ["P", "2c", 0.25, 0.25, 0.7614]], "relaxed_in": "r²SCAN", "starting_structure": "a calculated one from the Alexandria database"}, "values": {"unscreened_plasma_energy_of_free_electrons_eV": 2.37, "least_unscreened_plasma_energy_over_polarisations_eV": 2.1, "polarisation_of_plasmon_and_onset": "across c", "lowest_plasmon_eV": 19.42, "interband_onset_eV": null, "reflectance_percent": {"450 nm": 50, "550 nm": 50, "633 nm": 56, "650 nm": 57}, "permittivity_at_633_nm": {"ε1": -2.2, "ε2": 20}, "interband_ε2": {"0.5 eV": 56, "0.75 eV": 52, "1 eV": 46, "1.25 eV": 38, "1.5 eV": 30, "2 eV": 19, "3 eV": 14, "5 eV": 8.6}, "plasmonic_quality_−ε1/ε2_at_633_nm": 0.11, "colour_CIELAB": {"L*": 77, "a*": 4, "b*": 1, "C*": 4}, "sunlight_absorbed_by_an_opaque_piece_percent": 43, "daylight_through_a_10_nm_film_percent": 26, "width_of_hyperbolic_range_eV": 0.0, "absorption_of_a_small_sphere_in_water_um2_per_um3": {"400 to 700 nm": 15, "700 to 1350 nm": 4.2}, "mean_interband_ε2_from_800_to_2500_nm": 44}, "ground_state": {"method": "r²SCAN", "program": "dft", "energy_above_hull_meV_per_atom": 8, "magnetic_order": "antiferromagnetic"}, "notes_on_the_results": {"notes": ["The free electrons' plasma energy is 2.37 eV (2.5 across c and 2.1 along c). The plasmon is given for light polarised across c, where the crystal conducts best. That polarisation's ε₁ first rises through zero at 0.32 eV, but with an ε₂ of 67 that is too damped to count as a plasmon. The lowest zero that is sharp, or has little loss, is the plasmon at 19.42 eV.", "Up to 8 eV, the mean ε₂ of the transitions between bands has a local peak of 11 at 7.3 eV. For light polarised across c, the ε₂ of the transitions between bands is already over 1 at 0.3 eV, the lowest energy that is looked at, so no onset is given. A clear window, in which it stays under 1 just above the plasmon, is looked for only where the plasmon lies under 5 eV.", "At 633 nm, depending on the polarisation, it reflects 54% across c and 61% along c, a contrast of 7 points.", "The absorption of a small sphere of it in water has no strong, clear peak between 0.5 and 5 eV, but rises to 44 μm² per μm³ by 5 eV. The sphere's plasmon needs ε₁ near −3.5 and a small ε₂.", "From 1.14 eV to 2.95 eV, ε₁ is negative for one polarisation and positive for another, and that is the widest of several such stretches. But to count as hyperbolic it has to be larger in size than ε₂ in both, and no such range is 0.05 eV wide. Within that stretch it comes nearest at 1.32 eV, where ε is 8.0 + 31i across c and −14 + 45i along c."]}, "run_times": {"this_property": ["r²SCAN single point with independent-particle optics (12 atoms, 484 k-points, 242-point k-mesh for the optics, 163 bands, k·p interpolation between the k-points, spin-polarised): 1.7 min on 16 vCPUs (Intel Xeon)."]}}